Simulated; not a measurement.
{"formula": "V12CrSi3", "space_group": "Pmmm", "property": "orbital make-up of the electronic states", "method": {"name": "r²SCAN, with Löwdin's projections of the states", "program": "our DFT code", "known_error": "In our tests on 61 crystals, our DFT code and VASP agreed within 0.05 eV on a centre and 1 point on a share nine times in ten, but another choice of orbitals often changes a share by 10 to 60% of itself, and typically moves a centre by 0.1 eV, or by 0.3 for an early metal's d and 0.7 for a metal's p."}, "notes": ["Our DFT code projects the states on free atoms' orbitals, made orthogonal by Löwdin's method, and our own script averages over energy, so counts and shares are approximate.", "A shell's centre is the mean energy of the middle 80% of its filled states, over all its element's atoms, and its marks are the means around their 10% and 90% points. Its count includes its share of the bonds, so a formally empty shell has one too.", "Energies are from the Fermi level, and states are counted down to −17 eV. A shell may have gaps between its marks, so its centre is a mean and needn't be a level. Weight in a distant band can pull a mark far out, and the centre too.", "Densities of states are of both spins, and are converged to about 5%, except beside narrow peaks and in dips. Those at the Fermi level are averaged over about 0.1 eV, so beside a steep edge they take in its tail.", "The rest of the states lies in shells that aren't named, such as most elements' outer s, or in no orbital, as between the atoms. Most metals' empty p shells aren't projected on, so their neighbours' counts and shares take in part of that weight.", "The remaining notes are on the crystal's structure and ground state.", "r²SCAN puts the magnetic metals Cr, Fe and Co too low in energy beside many of their compounds, so one that has been made can seem unstable, most of all where that element is among its competing phases.", "r²SCAN can give a metal moments that are too large, or that the real one lacks, and can choose the wrong order."], "values": {"filled_shells": {"V 3d": {"electrons_per_atom": 4.0, "centre_eV": -1.58, "lower_mark_eV": -3.7, "upper_mark_eV": -0.3}, "Cr 3d": {"electrons_per_atom": 5.2, "centre_eV": -1.77, "lower_mark_eV": -3.1, "upper_mark_eV": -0.6}, "Si 3p": {"electrons_per_atom": 3.2, "centre_eV": -3.6, "lower_mark_eV": -5.2, "upper_mark_eV": -1.5}}, "states_at_the_fermi_level_per_eV_per_atom": 0.97, "mean_states_per_eV_per_atom_in_ranges_from_the_fermi_level": {"−1.5 to 0 eV": 1.26, "−0.3 to 0 eV": 1.2, "0 to 0.3 eV": 0.7, "0 to 1.5 eV": 0.72}, "shares_at_the_fermi_level_percent": {"V 3d": 85, "Cr 3d": 3, "Si 3p": 2, "the rest": 10}, "states_at_the_fermi_level_per_eV_per_atom_of_its_element": {"V 3d": 1.1, "Cr 3d": 0.44, "Si 3p": 0.12}}, "structure": {"cell": {"a": 4.668, "b": 4.697, "c": 9.347}, "sites": [["V", "2i", 0.2534, 0, 0], ["V", "2j", 0.2523, 0, 0.5], ["V", "2r", 0, 0.5, 0.1216], ["V", "2r", 0, 0.5, 0.3724], ["V", "4v", 0.5, 0.2545, 0.2487], ["Cr", "1f", 0.5, 0.5, 0], ["Si", "1h", 0.5, 0.5, 0.5], ["Si", "2q", 0, 0, 0.2511]], "relaxed_in": "r²SCAN", "starting_structure": "a calculated one from the Alexandria database"}, "ground_state": {"method": "r²SCAN", "program": "our DFT code", "energy_above_hull_meV_per_atom": 15, "magnetic_order": "ferrimagnetic"}, "notes_on_the_results": {"notes": ["Within 1.5 eV of the Fermi level the density of states, per eV and atom and averaged over about 0.1 eV, is highest (1.34) at −0.80 eV. It stays above half of that from −2.83 to +0.18 eV, which reaches beyond those 1.5 eV. Within 1.5 eV of the Fermi level it is lowest (0.59) at +0.65 eV."]}, "run_times": {"this_property": ["Our DFT code, r²SCAN single point with density of states (16 atoms, 256 k-points, 1,372-point k-mesh for the density of states, spin-polarised): 1.8 min on 16 vCPUs (AMD EPYC)."]}}